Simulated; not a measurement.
{"series": "The residual resistivity of aluminides with Ar on sites of the other element, about 3 for each 100 of all the crystal's sites", "what_changes": "the host", "about": "These values are gathered from the members' own records, and the series may have further members that aren't given here. A pair of members is compared in the methods that have both. The methods disagree on it if two put it in opposite orders, each by more than any stated margin, and it's otherwise too close to tell if one is within that margin. Signs are counted likewise. A percentage is null where the mean size is within the margin. Agreement between methods doesn't show that they're right.", "quantities": [{"quantity": "the residual resistivity, in µΩ·cm", "methods_and_checks": ["The Kubo–Greenwood formula on plane-wave DFT in VASP, with our own extrapolation from an added scattering rate η to none, in three random supercells of about 200 sites, with their atoms at rest after relaxations by a learned potential and then PBEsol. The cells' scatter leaves a value unsure by several per cent or more, in all the methods alike, so close members' order is unsure. We didn't calculate whether a crystal would hold so much disorder. We compared about 680 of our results with about 3 defects for each 100 sites, in PBEsol, with the dilute limit by another method and program, which they needn't match exactly. In hosts with ample carriers, about 530 defects with no spin gave a median of 0.99 times that limit, with four fifths between 0.78 and 1.22 times, and all between 0.3 and 2.5. Another 70 weak scatterers, whose limit is under 5 µΩ·cm, gave 0.8 to 2.3 times, and 34 that were run with spin 0.2 to 1.9. In semimetals and other hosts with few carriers, 46 gave 0.1 to 3.3 times. That leaves out the cases that we call unresolved and ten whose guests lay in another place, and no larger amount was compared. The functionals share these errors, so their spread is no bound on them. This method narrowly passed its lab check on crystals. r²SCAN (or PBEsol, for three with moments) was off by a factor of 1.32 on average, where our limit for passing is 1.35, against the measured residual resistivities of 21 crystals with 2 to 26% of vacancies or solutes. It gave 0.6 to 1.3 times the measured value, but 3.5 times for one nitride whose perfect crystal is unstable. It put in the right order all ten pairs that differ only in amount, and whose measured values differ by over 20%. None had interstitials or exchanged atoms, and none was of NiAl, TiN, Ru, Mo, Rh or Ir."], "members": [{"member": "Al3Sc (L12), with 2.9 for each 100 of all its sites, which is 12% of its Sc sites", "r²SCAN": 25.7, "PBEsol": 25.5, "LDA": 26.2}, {"member": "RuAl (CsCl type), with 2.8 for each 100 of all its sites, which is 6% of its Ru sites", "r²SCAN": 45.6, "PBEsol": 44.0, "LDA": 43.8}], "agreement": {"margin": 2.0, "all methods": {"on_each_member's_sign": {"agree": 2, "disagree": 0}, "on_each_pair's_order": {"agree": 1, "disagree": 0}}, "PBEsol against r²SCAN": {"on_each_member's_sign": {"agree": 2, "disagree": 0}, "on_each_pair's_order": {"agree": 1, "disagree": 0}, "mean_difference": -0.9, "mean_absolute_difference_as_percent_of_the_mean_size": 2.5, "mean_absolute_difference_in_changes_between_members_as_percent_of_their_mean_size": 7.0}, "LDA against r²SCAN": {"on_each_member's_sign": {"agree": 2, "disagree": 0}, "on_each_pair's_order": {"agree": 1, "disagree": 0}, "mean_difference": -0.65, "mean_absolute_difference_as_percent_of_the_mean_size": 3.2, "mean_absolute_difference_in_changes_between_members_as_percent_of_their_mean_size": 11.6}}}]}